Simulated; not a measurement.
{"film": "amorphous In–Ga–Zn oxide (In:Ga:Zn = 3:2:1)", "defect": "two H in an oxygen vacancy", "series": "Pairs of H in oxygen vacancies in amorphous In–Ga–Zn oxide (In:Ga:Zn = 3:2:1), from site to site", "method": "Plane-wave PAW DFT in our DFT code, at the one k-point (¼, ¼, ¼) and at the film's own fixed lattice. r²SCAN found the structures, with the middle of a smooth cutoff at 330 eV in the searches and then at 540 eV. HSE06, DD-PBE0 and HISS are single points at those structures, at 510 eV. DD-PBE0 has 1/ε∞ = 0.267 of exact exchange, by the film's calculated ε∞, and HISS is a double range-separated hybrid. An even number of electrons was relaxed without spin, and then tested for a lower magnetic state in r²SCAN, but in the hybrids only at saddles with a narrow gap. \"HSE06, relaxed\" is no single point, but has each structure converged again in HSE06. At each charge DFT relaxed starting structures about the site, and for a full shell that stayed there a learned potential proposed more. The lowest form at the site was taken, which needn't be the lowest in the cell. Where hops were searched, it then settled, step by step, into any lower minimum that it reaches with its electrons kept, either over less than 0.2 eV or, if that minimum is no hop away, by a way no higher than its lowest hop. Values are for the settled form unless they say otherwise. At charge 0 only forms with both H on metals were searched, and others may lie lower. At +2, which was searched less widely, the pair is H₂, or one H on metal with a hydroxyl near it. A formation energy has the Fermi level at the conduction edge, counts O from ½O₂ and H from ½H₂ at rest, and has Kumagai and Oba's correction for a charge's images. A level (q/q′) is the Fermi level at which those charges tie. Levels are counted from the same method's conduction edge in the perfect cell, with its atoms at rest, so a negative one is in the gap and a positive one in the band. That edge is at Γ, from a 2×2×2 mesh. Electrons that spread over more than a quarter of the atoms are the band's, and give no value. Atoms' shares and charges, lengths and harmonic wavenumbers are r²SCAN's. A free energy adds the ideal gas and three modes for each atom that comes or goes, and no other change in the film's vibrations or edges. To see whether the glass itself had relaxed, each full shell's form was undone, with any missing O put back in the best of up to 25 holes. A form one hop away wasn't, and may include such a gain. It's the end of one of the lowest few hops, and others may end lower. In, Ga and Zn count as bonded to O within 2.65, 2.35 and 2.5 Å, and to H within 2.45, 2.2 and 2.25. A bond to O is broken or made if it passes that by 0.15 Å on both sides. Coordinates are in Å from the O, the vacant site, the H or the middle of two H.", "film's_making": "The film is modelled by 8 cubic, periodic and stoichiometric cells of 174 atoms, with no surface and no hydrogen of their own. A learned potential cooled each from a melt, at 10 K/ps from 1,900 to 700 K, at no pressure. r²SCAN relaxed the cells to zero pressure, though a cube keeps a shear stress of about 1 GPa, and aged them: it put a vacancy (neutral, and +2) or a proton at each O, or a hydride beside each metal atom, relaxed, undid that and relaxed again, and kept any form that was over 0.04 eV lower with no O–O or metal–metal bond. A wider search can still find lower ones. A sputtered or ALD film isn't made so, and its structure may differ.", "known_errors": "At 34 sites r²SCAN's search was repeated with twice the effort and another seed. Of their 60 forms, 49 kept their energy within 0.05 eV. Seven came out lower, by up to 0.4 eV (about 30% of r²SCAN's gap), and four higher, by up to 0.75. Forms in five compositions were relaxed again in cells eight times as large, in r²SCAN at the lower cutoff and with no new search. Some bare vacancies then gave their electrons to the band, and fell by 0.4 to 1.5 eV (30% of r²SCAN's gap or more), so the small cell can hold forms that a film wouldn't. They were all three neutral ones whose filled level lay within 0.3 eV of the conduction edge, three of 13 from there to 0.7, and seven of nine at +1 within 0.6, but none of 13 deeper forms. With electrons kept at the defect, 39 levels moved by 0.05 eV (root mean square; 4% of that gap), and 81 formation energies by 0.06, but 20 others, in which more than five atoms move over 0.5 Å, by 0.18 (15%). At the same structures, 16 r²SCAN levels differed in VASP by 0.04 eV, and 40 formation energies by 0.07 (root mean squares; 3 and 5% of the gap). From each method's conduction edge, 29 levels lay on average 0.57 eV higher in r²SCAN than in the RPA with G₀W₀'s edge, and 0.40 higher in HSE06 (19 and 14% of G₀W₀'s gap). DD-PBE0's and HISS's differed from the RPA's by 2 and 5% of it (root mean squares), though their gaps are 17% wider.", "lab_check": "We found no measured thermodynamic level or formation energy of this defect in an amorphous film, so those and their trends with composition are unchecked. HSE06's gap of amorphous InGaZnO₄ is 21% under measured ones, and DD-PBE0's and HISS's are 8 to 9% over.", "cell": {"atoms": "In36 Ga24 Zn12 O102", "side_Å": 12.99, "film's_density_g/cm³": 6.15}, "site": "cell 3, site 141 (In2GaZn), an O that was chosen at random, apart from its cell's others", "that_O_in_the_perfect_film": {"its_metals_(and_how_many_O_each_has)": "Ga at 1.89 Å (4 O), Zn at 1.94 Å (4 O), In at 2.18 Å (6 O), In at 2.49 Å (6 O)", "Bader_charge_e": -1.31, "electron's_potential_energy_over_the_mean_at_O_eV": -0.19, "atoms_within_3.5_Å_xyz": "O 0.00 0.00 0.00; Ga 1.32 0.12 -1.34; Zn -1.92 0.03 -0.28; In 0.60 -1.82 1.04; In 0.15 1.34 2.10; O 2.53 -0.80 -0.23; O -0.26 -0.73 2.68; O 1.69 1.92 -1.21; O -1.96 -1.09 -1.93; O -2.14 2.05 -0.48; O 2.20 1.36 1.56; In -0.39 2.80 -1.35; O -0.34 1.25 -2.94; O -1.34 -2.88 0.71; O -3.02 -0.60 1.23; O 0.96 -3.10 -0.83; O 0.44 3.22 0.90; O 1.54 -0.76 -2.93"}, "cell's_gap_eV": {"r²SCAN": 1.45, "HSE06": 2.5, "DD-PBE0": 3.36, "HISS": 3.44, "HSE06, relaxed": 2.59}, "calculated_static_permittivity_in_the_correction": 14.0, "charges": [{"charge": "+2", "starting_structures": "31, of which 1 went to another place or bonding", "hydrogen_is": "one H on metal and a hydroxyl", "hydrogen": [{"nearest_O_Å": 2.57, "its_metals": "Ga at 1.65 Å (3 O), Zn at 1.83 Å (3 O)", "other_H_Å": 2.681, "Bader_charge_e": -0.46}, {"nearest_O_Å": 0.996, "next_O_Å": 1.68, "between_those_O_Å": 2.62, "nearest_O's_metals": "Ga at 2.02 Å (5 O), In at 2.16 Å (5 O), In at 2.27 Å (6 O)", "other_H_Å": 2.681, "Bader_charge_e": 0.63}], "from_the_chosen_site_Å": 1.1, "film's_change": {"furthest_move": "In by 0.73 Å", "move_over_0.5_Å": "1 In", "bonds_broken": "1 In–O", "bonds_made": "1 In–O"}, "atoms_within_3.5_Å_xyz": "H -1.07 -0.28 -0.75; H 1.07 0.28 0.75; Ga 0.25 -0.02 -1.71; O 1.53 -0.73 -0.50; O 0.97 1.14 1.25; O 0.54 1.81 -1.45; O -1.43 -0.71 2.02; In -1.03 1.39 2.00; In -0.62 -2.50 1.22; Zn -2.88 -0.16 -0.54; Ga 1.15 2.80 0.11; O -0.64 3.12 0.77; Ga 3.26 -0.46 0.14; O -0.15 -3.25 -0.75; Zn 1.88 -2.69 -0.95; O 0.55 -0.89 -3.28; O 1.32 -2.53 1.93", "H's_wavenumbers_cm⁻¹": [3073, 1620, 1124, 951, 842, 648], "formation_energy_eV": {"r²SCAN": 2.9, "HSE06": 2.97, "DD-PBE0": 3.71, "HISS": 3.85, "HSE06, relaxed": 3.05}, "of_which_the_images'_correction_in_r²SCAN_eV": 0.36, "to_add_for_a_free_energy_eV": {"for its H, against 0.05 bar of H₂": {"100 °C": 0.74}, "note": "Those two gases can't be in equilibrium together. In H₂, water sets a far lower potential for O, which wasn't calculated."}}, {"charge": "+1", "starting_structures": "2, of which 2 gave electrons to the conduction band", "no_form": "r²SCAN found none here, and the hybrids weren't tried."}, {"charge": "0", "starting_structures": "39, of which 2 went to another place or bonding", "hydrogen_is": "two H on metals", "hydrogen": [{"nearest_O_Å": 2.316, "its_metals": "Ga at 1.78 Å (4 O), In at 1.85 Å (5 O)", "other_H_Å": 4.762, "Bader_charge_e": -0.46}, {"nearest_O_Å": 2.544, "its_metals": "Ga at 1.65 Å (3 O), Zn at 1.75 Å (3 O)", "other_H_Å": 4.762, "Bader_charge_e": -0.47}], "from_the_chosen_site_Å": 2.07, "film's_change": {"furthest_move": "Ga by 1.00 Å", "move_over_0.5_Å": "1 Ga, 5 O and 2 In", "bonds_broken": "5 In–O and 1 Ga–O", "bonds_made": "3 In–O and 3 Ga–O"}, "atoms_within_3.5_Å_xyz": "O -1.37 0.07 -1.07; O 1.42 1.20 0.49; In 1.37 -0.59 1.68; In 0.26 0.93 -2.07; Zn -1.05 -1.88 -0.82; H -0.66 1.96 1.18; H 0.66 -1.96 -1.18; O 0.26 -2.34 1.46; In -2.34 1.25 0.86; O 2.29 0.08 -1.94; Ga 0.67 2.98 0.58; O 0.01 2.94 -1.25; O -1.91 -0.02 2.60; Ga 3.11 1.02 -0.35; Ga 1.96 -1.75 -2.16; O 3.33 -0.61 0.65; O -2.38 -2.44 0.53", "H's_wavenumbers_cm⁻¹": [1750, 1604, 821, 809, 759, 610], "formation_energy_eV": {"r²SCAN": 4.33, "HSE06": 4.26, "DD-PBE0": 4.28, "HISS": 4.58, "HSE06, relaxed": 4.27}, "formation_energy_at_the_chosen_site,_before_it_settles_eV": {"r²SCAN": 4.45, "HSE06": 4.34, "DD-PBE0": 4.36, "HISS": 4.6, "HSE06, relaxed": 4.33}, "to_add_for_a_free_energy_eV": {"note": "Those two gases can't be in equilibrium together. In H₂, water sets a far lower potential for O, which wasn't calculated."}}], "level_(+2/0)_from_the_conduction_edge_eV": {"r²SCAN": 0.72, "HSE06": 0.64, "DD-PBE0": 0.29, "HISS": 0.36, "HSE06, relaxed": 0.61}, "stable_charge_at_the_conduction_edge,_before_any_hop": {"r²SCAN": "+2", "HSE06": "+2", "DD-PBE0": "+2", "HISS": "+2", "HSE06, relaxed": "+2"}, "those_methods_agree_on_it": true, "formation_energy_of_this_site's_vacancy_with_no_H,_before_any_settling_elsewhere,_by_charge_eV": {"+2": {"r²SCAN": 3.78, "HSE06": 3.91, "DD-PBE0": 4.69, "HISS": 5.06, "HSE06, relaxed": 4.01}, "0": {"r²SCAN": 4.1, "HSE06": 3.87, "DD-PBE0": 3.92, "HISS": 4.36, "HSE06, relaxed": 3.87}}, "energy_of_filling_it_from_H₂,_for_each_H,_with_electrons_at_the_conduction_edge_eV": {"from charge 0 to 0": {"r²SCAN": 0.17, "HSE06": 0.24, "DD-PBE0": 0.22, "HISS": 0.12, "HSE06, relaxed": 0.23}, "from charge +2 to 0": {"r²SCAN": 0.34, "HSE06": 0.21, "DD-PBE0": -0.17, "HISS": -0.23, "HSE06, relaxed": 0.16}}, "notes": ["At charge 0, it settled outside the places or the bonding that were searched, and the values are for where it went.", "At charge 0, the film doesn't go back once the defect is undone, but in r²SCAN stays 0.14 eV over where it began."], "note_on_the_runs": "A run of rough relaxations has up to four, with the time of all and the steps of the longest.", "run_times": ["rough r²SCAN relaxations of a search, in our DFT code, 21 runs (174 to 175 atoms): 63 to 589 s each on 8 vCPUs (AMD EPYC, Intel Xeon).", "relaxations with a learned potential, and not DFT, 2 runs (175 atoms): 7 to 8 s each on one shared H100.", "rough r²SCAN relaxations of a search, in our DFT code, 16 runs (174 to 175 atoms): 94 to 1,419 s each on 4 vCPUs (AMD EPYC, Intel Xeon).", "r²SCAN relaxation and single point, in our DFT code, 5 runs (174 to 175 atoms): 175 to 466 s each on 8 vCPUs (AMD EPYC, Intel Xeon).", "single points in HSE06, DD-PBE0, HISS, with the search for lower states, in our DFT code, 3 runs (175 atoms): 45 to 48 s each on one H100.", "HSE06 relaxation and single point, in our DFT code, 3 runs (175 atoms): 31 to 57 s each on one H100.", "r²SCAN force constants by finite differences, in our DFT code, 3 runs (174 to 175 atoms): 163 to 718 s each on 8 vCPUs (AMD EPYC).", "the molecule O₂ in each method, in our DFT code (2 atoms): 291 s on 8 vCPUs (AMD EPYC).", "the molecule H₂ in each method, in our DFT code (2 atoms): 179 s on 8 vCPUs (AMD EPYC).", "single points in HSE06, DD-PBE0, HISS, with the search for lower states, in our DFT code (174 atoms): 47 s on one H200.", "HSE06 relaxation and single point, in our DFT code (174 atoms): 20 s on one H200.", "single points in r²SCAN, HSE06, DD-PBE0, HISS, with the search for lower states, in our DFT code (174 atoms): 126 s on one H200.", "single points in HSE06, with the search for lower states, in our DFT code (174 atoms): 36 s on one H200."]}